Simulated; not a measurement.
{"property": "capture of carriers at a defect's level", "host": "wurtzite GaN", "formula": "GaN", "space_group": "P6_3mc", "defect": "Mn on a site of Ga next to an interstitial N", "symbol": "Mn_Ga–N_i", "level": "(+1/0)", "series": ["Capture at the levels of Mn_Ga–N_i in wurtzite GaN", "Capture at the (+1/0) level of Mn_Ga in wurtzite GaN, alone and with a neighbouring defect", "Capture at the (+1/0) level of N_i in wurtzite GaN, alone and with a neighbouring defect"], "method": "Every value is calculated by DFT, and not measured, in our plane-wave PAW DFT code. Each is under its method's name: the screened hybrid HSE06; DD-r²SCAN, which is r²SCAN with a share of 1/ε∞ = 0.184 of unscreened exact exchange; the middle-range hybrid HISS; or plain r²SCAN, whose gap is too narrow. The cell has 156 sites, on r²SCAN's lattice, with one mean-value k-point and smooth cutoffs centred on 480 eV (HSE06 and HISS) and 510 eV (DD-r²SCAN and r²SCAN). Each charge's start came from a search of many sites, shapes and spins in r²SCAN and HSE06, on an earlier build. HSE06 relaxed those starts. To find two states that a downhill path joins, one charge's structure is then given the other charge and relaxed. Each method relaxed both states at those spins, and followed each along the line through the minima, with closed shells kept unpolarised. Lower electronic states were searched for at both minima's structures, and not at the other points. The points take a looser SCF tolerance than the default, which moved a test's energy by under 0.2 meV. Where the carrier leaves its orbital on the defect, the difference of the two curves is extended as a straight line. Levels have Kumagai and Oba's correction (Phys. Rev. B 89, 195205), and count from that method's own band edges. The ions beyond the cell are added, as a second vibration that a point charge displaces, to the relaxation energies, Huang–Rhys factors, light, barriers and cross-sections. Cross-sections follow Alkauskas, Yan and Van de Walle (Phys. Rev. B 90, 075202), on each method's anharmonic curves. All take HSE06's electron–phonon coupling with the bands within 26 meV of the edge, uncorrected for the cell's charge, and a point charge's Sommerfeld factor at HSE06's harmonic mean mass. That analysis is by our own code. There is no spin–orbit coupling, dispersion term, vibrational entropy or narrowing of the gap by vibrations.", "lab_check": {"result": "This kind missed most of the marks that were set before it was compared with measurements. Only its levels passed. The figures are HSE06's, mostly for Si, Ge and GaN, and no gate oxide or silicon nitride was checked.", "levels": "Passed in HSE06 and DD-r²SCAN, and missed in the other two. 55 of 57 were found, and missed by 0.13 eV on average (10% of the gap), and by up to 0.67. DD-r²SCAN's missed by 0.13, HISS's by 0.18 and r²SCAN's by 0.28. Differences within a host missed by 0.14 eV, which is 90% of their mean size, though those over 0.2 eV had the right sign in 93% of pairs. The only three in oxides (Ga₂O₃ and ZnO) were all about 0.4 eV too shallow (34 to 71% of their depth). HSE06's gaps of GaN and AlN are 8% too narrow, and the other hybrids' 5 to 16% too wide. Oxides' gaps may be further off.", "relaxation_energies": "Missed. 20 were too large by 0.17 eV on average (53% of the measured mean), as an offset and not a factor, and the other hybrids' were larger still. In GaN about 0.07 eV of that comes from how the measured ones are defined. Changes within a host were good to 28%, and those over 0.1 eV had the right sign in 96% of pairs. Ten phonon energies were 37% too low, largely as they leave out the ions beyond the cell.", "light": "Missed. All 16 energies were too low, by 0.45 eV on average (17%; DD-r²SCAN's missed by 12% and HISS's by 11%) and by up to 1.3 in ZnO, though changes over 0.2 eV within a host all had the right sign. Ten widths in GaN were within 11% on average, but their order was unreliable.", "cross_sections": "Missed badly. 30 of 44 got a value. The 16 that release under three times their relaxation energy were off by a median factor of 10, and by up to 10⁵. The other 14 were off by a median factor of about 6,000, and by up to 10¹⁰ or more, nearly all too low, as were all 7 at attractive centres.", "barriers": "Missed. The cross-sections' own had a value for only 11, which missed by 0.02 eV on average, or as much as their size. Of the 16 classical barriers on the curves, 8 were under 0.1 eV, and the rest were 0.12 to 2.3 eV. So a high barrier or a small cross-section here doesn't show that the real capture is slow."}, "known_error": "A random sample, of 69 levels of 25 defects, was repeated in HSE06 in a cell about twice as large, at one k-point. In gaps over 2 eV the levels moved by 0.3% of the gap on average, the relaxation energies by 1.5% of their mean and the barriers by 5% of theirs. In narrower gaps those were 1.3%, 7% and 27%, the last mostly in a few cases. Cross-sections typically moved under twofold, but at worst by over 10⁵ (in Ge). By the later, fuller set of those repeats, about one in nine distances between the minima, and one in seven Huang–Rhys factors, moved by 10% or more. Searching 26 crossings in all coordinates changed their barriers by about 20% of their mean, and lowered 5 by over 0.1 eV. In a small cell, VASP's HSE06 repeated 172 sums of the two relaxation energies to 0.3% of their mean in the wider gaps, and to 0.5% in the narrower. In one more it ended in another electronic state, and was 55% higher. A barrier that rests on an extended curve is rough. Searching 61 defects again, with three times the random moves, found a lower state at 7 of their 183 stable charges (4%).", "definitions": "Q is the mass-weighted distance along the straight line from the higher charge's minimum (x = 0) to the lower's (x = 1). A charge's relaxation energy is its energy at the other's structure above its own minimum. Its phonon energy is from the cell's curvature along Q about that minimum, and its Huang–Rhys factor counts the phonons in its relaxation. A barrier on the curves is the least classical energy at which the two states meet, with the carrier at its band's edge. Tunnelling or a crossing off the line can make a real activation energy far lower, and a repulsive centre's field adds to it. Marcus's is (released − λ)²/4λ, for the mean relaxation energy λ, where the two are within twofold. A capture is inverted if it releases more than the final charge's relaxation energy. Light's energies are vertical ones, between the level and that band's edge. They're given where they lie in the gap and both charges keep the carrier on the defect, and don't show that it glows. A width is at half height, for a Gaussian. It takes one vibration along the line for all those in the cell, and so is narrower than they would give wherever soft and stiff ones both take part. A cross-section is for direct capture by many phonons alone, into one final structure, and is the coefficient over √(3kT/m), with the density-of-states mass. It leaves out capture through excited or hydrogen-like states, other vibrations, Auger capture and light, so a real one can be far larger. The carrier is taken to be in its band, though many oxides trap holes by themselves. A host's atom between the sites, with an empty site beside it, has sometimes just swung aside by about 1 Å, with its bonds whole. A small v is a vacancy.", "notes_with_values_in_HSE06_unless_they_name_another_method": ["Some of these results are doubtful; see the notes after them."], "band_gap_eV": {"HSE06": 3.21, "DD-r²SCAN": 3.69, "HISS": 4.06, "r²SCAN": 2.36}, "level_above_valence_band_eV": {"HSE06": 1.03, "DD-r²SCAN": 1.18, "HISS": 1.06, "r²SCAN": 0.91}, "distance_between_the_minima_u½Å": {"HSE06": 1.25, "DD-r²SCAN": 1.25, "HISS": 1.28, "r²SCAN": 1.16}, "longest_move_of_an_atom_Å": {"HSE06": 0.13, "DD-r²SCAN": 0.13, "HISS": 0.13, "r²SCAN": 0.12}, "part_of_each_relaxation_energy_from_ions_beyond_the_cell_eV": 0.14, "states": [{"charge": 1, "net_spin_μB": 2, "structure_in_HSE06": "One Mn lies on a 4-fold site of Ga, with 5 N at 1.83 to 2.03 Å. One N lies 0.76 Å from a 4-fold site of N, with 1 N at 1.28 Å, 1 Mn at 1.83 Å and 1 Ga at 1.89 Å. Those two atoms are 1.83 Å apart. Of the host's other atoms, these have drawn apart: Ga–N from 1.95 to 2.90 Å.", "relaxation_energy_eV": {"HSE06": 0.58, "DD-r²SCAN": 0.57, "HISS": 0.6, "r²SCAN": 0.52}, "phonon_energy_meV": {"HSE06": 51, "DD-r²SCAN": 50, "HISS": 52, "r²SCAN": 51}, "Huang_Rhys_factor": {"HSE06": 10.0, "DD-r²SCAN": 9.9, "HISS": 10.0, "r²SCAN": 9.0}}, {"charge": 0, "net_spin_μB": 3, "structure_in_HSE06": "One Mn lies on a 4-fold site of Ga, with 5 N at 1.82 to 2.06 Å. One N lies 0.77 Å from a 4-fold site of N, with 1 N at 1.29 Å, 1 Mn at 1.82 Å and 1 Ga at 1.87 Å. Those two atoms are 1.82 Å apart. Of the host's other atoms, these have drawn apart: Ga–N from 1.95 to 2.87 Å.", "relaxation_energy_eV": {"HSE06": 0.66, "DD-r²SCAN": 0.67, "HISS": 0.72, "r²SCAN": 0.58}, "phonon_energy_meV": {"HSE06": 51, "DD-r²SCAN": 51, "HISS": 52, "r²SCAN": 51}, "Huang_Rhys_factor": {"HSE06": 12.0, "DD-r²SCAN": 12.0, "HISS": 13.0, "r²SCAN": 10.0}}], "electron_capture": {"reaction": "Mn_Ga–N_i(+1) + e⁻ → Mn_Ga–N_i(0)", "centre": "attractive", "energy_released_eV": {"HSE06": 2.19, "DD-r²SCAN": 2.51, "HISS": 3.0, "r²SCAN": 1.45}, "barrier_rests_on_an_extended_curve_in": "r²SCAN", "Marcus's_barrier_eV": {"HSE06": 0.99, "DD-r²SCAN": 1.46, "HISS": 2.07, "r²SCAN": 0.37}, "emitted_light_eV": {"HSE06": 1.52, "DD-r²SCAN": 1.85, "HISS": 2.28, "r²SCAN": 0.87}, "its_width_at_0_K_eV": {"HSE06": 0.49, "DD-r²SCAN": 0.49, "HISS": 0.51, "r²SCAN": 0.46}, "absorbed_light_that_frees_the_carrier_eV": {"HSE06": 2.76, "DD-r²SCAN": 3.08, "HISS": 3.6, "r²SCAN": 1.98}, "doubts_on_the_cross_section": "In HSE06 the capture releases over three times its relaxation energy, where one vibration gives far too little, and other routes usually take over. An attractive centre often captures much faster through its hydrogen-like states.", "direct_multiphonon_cross_section_at_300_K_cm²": {"HSE06": 1.5e-21, "DD-r²SCAN": 1e-23, "HISS": "under 1e-24", "r²SCAN": 3.6e-18}, "in_HSE06": {"coupling_eV_per_u½Å": 0.0094, "coupling_taken_at": "Mn_Ga–N_i(0)", "Sommerfeld_factor_at_300_K": 7.4, "coefficient_at_300_K_cm³_per_s": 3.8e-14, "cross_section_cm²": {"150 K": 6.6e-22, "450 K": 6.3e-21}, "its_activation_energy_near_300_K_eV": 0.07}}, "hole_capture": {"reaction": "Mn_Ga–N_i(0) + h⁺ → Mn_Ga–N_i(+1)", "centre": "neutral", "energy_released_eV": {"HSE06": 1.03, "DD-r²SCAN": 1.18, "HISS": 1.06, "r²SCAN": 0.91}, "barrier_on_the_curves_eV": {"r²SCAN": 0.09}, "Marcus's_barrier_eV": {"HSE06": 0.07, "DD-r²SCAN": 0.13, "HISS": 0.06, "r²SCAN": 0.06}, "emitted_light_eV": {"HSE06": 0.45, "DD-r²SCAN": 0.61, "HISS": 0.46, "r²SCAN": 0.39}, "its_width_at_0_K_eV": {"DD-r²SCAN": 0.4}, "absorbed_light_that_frees_the_carrier_eV": {"HSE06": 1.69, "DD-r²SCAN": 1.84, "HISS": 1.78, "r²SCAN": 1.49}, "direct_multiphonon_cross_section_at_300_K_cm²": {"HSE06": 5.2e-16, "DD-r²SCAN": 8.2e-17, "HISS": 5e-16, "r²SCAN": 7.6e-16}, "its_range_among_the_hybrids_in_decades": 0.8, "in_HSE06": {"coupling_eV_per_u½Å": 0.027, "coupling_taken_at": "Mn_Ga–N_i(+1)", "Sommerfeld_factor_at_300_K": 1.0, "coefficient_at_300_K_cm³_per_s": 5.2e-09, "cross_section_cm²": {"150 K": 5.6e-16, "450 K": 6e-16}, "its_activation_energy_near_300_K_eV": 0.01}}, "agreement_between_methods": {"the_level_lies": {"in the gap's lower half": "HSE06, DD-r²SCAN, HISS and r²SCAN"}, "the_lower_barrier_on_the_curves_is": {"the hole's": "HSE06, DD-r²SCAN, HISS and r²SCAN"}, "the_electron's_capture_is": {"inverted": "HSE06, DD-r²SCAN, HISS and r²SCAN"}, "the_hole's_capture_is": {"inverted": "HSE06, DD-r²SCAN, HISS and r²SCAN"}, "range_of_λ_among_the_hybrids_as_percent_of_its_mean": 7}, "atoms_in_HSE06": {"orbital_that_takes_the_carrier": "By Löwdin's projections at x = 0.5 and one k-point, which can make like atoms differ, it has 41% on Mn1 (mostly d), 21% on N4 (mostly p) and 18% on N3 (mostly p), and 2% on the half of the atoms that is furthest from the defect.", "columns": "atom | place at x = 0, in Å from the defect's middle | move to x = 1, in Å | moments at x = 0 and 1, in μB | Bader charges likewise", "nearest_atoms": ["N1 | 0.57 0.70 -0.12 | 0.01 0.01 0.03 | -0.54 -0.57 | -0.65 -0.68", "Mn1 | -0.57 -0.70 0.12 | 0.04 -0.01 -0.01 | 3.02 3.73 | 1.60 1.48", "N2 | 1.21 -0.22 -0.74 | 0.04 0.04 -0.02 | -0.28 -0.26 | -0.85 -0.91", "Ga1 | 1.04 2.49 0.28 | 0.00 -0.01 0.01 | -0.03 -0.03 | 1.70 1.69", "N3 | -2.14 0.26 -0.44 | -0.07 0.04 -0.09 | -0.03 0.06 | -1.57 -1.69", "N4 | -0.57 -0.66 2.05 | 0.04 -0.01 0.13 | -0.04 0.06 | -1.56 -1.69", "N5 | -0.56 -2.56 -0.49 | 0.00 -0.05 -0.03 | 0.04 0.05 | -1.66 -1.70", "Ga2 | 1.12 0.20 -2.70 | -0.01 0.00 0.02 | -0.04 -0.04 | 1.70 1.70", "Ga3 | 1.05 0.30 2.69 | -0.01 -0.01 0.03 | 0.00 0.01 | 1.70 1.70", "Ga4 | -2.11 0.26 -2.45 | -0.02 0.01 0.00 | 0.00 0.01 | 1.69 1.69", "Ga5 | -0.54 -2.51 2.72 | 0.01 0.02 0.03 | 0.01 0.01 | 1.69 1.69"]}, "curves_in_HSE06": {"columns": "x | Q in u½Å | the cell's energy in eV above its own minimum, of Mn_Ga–N_i(+1) | of Mn_Ga–N_i(0). Brackets mark a point that the curve leaves out, as one charge's electrons are changing their state there or before it, and a dash one that wasn't obtained.", "points": ["-2.06 | -2.58 | 2.628 | –", "-1.56 | -1.96 | 1.424 | (3.564)", "-1.06 | -1.33 | 0.623 | 2.370", "-0.55 | -0.69 | 0.156 | 1.289", "0.00 | 0.00 | 0.000 | 0.519", "0.25 | 0.31 | 0.029 | 0.288", "0.50 | 0.63 | 0.115 | 0.126", "0.75 | 0.94 | 0.250 | 0.031", "1.00 | 1.25 | 0.432 | 0.000", "1.53 | 1.92 | 0.946 | 0.134", "2.13 | 2.66 | (1.684) | 0.590", "2.75 | 3.45 | (2.569) | 1.391", "3.42 | 4.28 | – | 2.593"]}, "host_crystal": {"primitive_cell_Å": ["3.1839 0.0000 0.0000", "-1.5920 2.7574 0.0000", "0.0000 0.0000 5.1846"], "supercell_matrix": [[3, -1, 1], [-2, -3, 2], [1, -2, -2]], "nearest_image_Å": 12.6, "means_over_directions_in_r²SCAN": {"optical_permittivity": 5.43, "static_permittivity": 9.95, "mean_longitudinal_optical_phonon_meV": 91}, "masses_of_one_band_and_valley_in_HSE06": {"electron": {"density_of_states": 0.2, "harmonic_mean": 0.2}, "hole": {"density_of_states": 1.4, "harmonic_mean": 0.51}}}, "notes_on_the_results": {"notes_with_values_in_HSE06_unless_they_name_another_method": ["Mn_Ga–N_i(+1) has opposed moments, and may be a broken-symmetry stand-in for its true spin state.", "This Mn_Ga–N_i(0) lies 0.04 eV above the lowest that was found at that charge. The level between the two charges' lowest states is at 0.99 eV from the valence band's edge.", "Mn_Ga–N_i(0) has opposed moments, and may be a broken-symmetry stand-in for its true spin state.", "When the lowest Mn_Ga–N_i(0) was given a hole, it relaxed to a state 0.09 eV above the lowest Mn_Ga–N_i(+1)."]}, "run_times": ["HSE06 relaxation and search for lower electronic states in our DFT code, 4 runs (157 atoms): 27 to 43 s each on one H100.", "HSE06 in our DFT code: both charges' relaxations, the points of both curves, and the searches for lower electronic states (157 atoms): 215 s on one H100.", "HSE06 relaxation of the perfect supercell, and band edges in the primitive cell, in our DFT code (156 atoms): 19 s on one H200.", "HSE06 electron–phonon couplings with the band edges in our DFT code (157 atoms): 157 s on one H100.", "DD-r²SCAN in our DFT code: both charges' relaxations, the points of both curves, and the searches for lower electronic states (157 atoms): 319 s on one H100.", "DD-r²SCAN relaxation of the perfect supercell, and band edges in the primitive cell, in our DFT code (156 atoms): 17 s on one H200.", "HISS in our DFT code: both charges' relaxations, the points of both curves, and the searches for lower electronic states (157 atoms): 279 s on one H100.", "HISS relaxation of the perfect supercell, and band edges in the primitive cell, in our DFT code (156 atoms): 28 s on one H200.", "r²SCAN in our DFT code: both charges' relaxations, the points of both curves, and the searches for lower electronic states (157 atoms): 1,088 s on 32 vCPUs (Intel Xeon 6975P-C).", "r²SCAN relaxation of the perfect supercell, and band edges in the primitive cell, in our DFT code (156 atoms): 12 s on one H200."]}